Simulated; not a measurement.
{"formula": "ZnGa12Al6", "space_group": "R-3", "property": "electric field gradients and quadrupole couplings", "method": {"name": "r²SCAN", "program": "dft", "known_error": "In our tests on 74 crystals, 83 quadrupole couplings of various elements lay typically 10% from the measured ones, and within 25% four times in five, though small ones can be far off."}, "notes": ["The gradients are for atoms at rest. Vzz is the tensor's principal value of largest size. A coupling is the size of eQVzz/h, for the isotope's tabulated quadrupole moment Q (Stone, IAEA, INDC(NDS)-0833, 2021). A site's number counts its element's sites in the structure's order."], "caution": "Some of these results are doubtful; see the notes after them.", "structure": {"cell": {"a": 11.612, "c": 8.68}, "sites": [["Zn", "3a", 0, 0, 0], ["Ga", "18f", 0.0133, 0.2323, 0.438], ["Ga", "18f", 0.0662, 0.5908, 0.6316], ["Al", "18f", 0.0056, 0.8627, 0.2581]], "relaxed_in": "r²SCAN", "starting_structure": "a calculated one from the Alexandria database"}, "values": {"sites": {"Zn": {"Vzz_1e21_V_per_m2": -1.83, "asymmetry": 0.0, "isotope": "67Zn", "quadrupole_coupling_size_MHz": 5.39, "highest_NQR_line_MHz": 1.62}, "Ga1": {"Vzz_1e21_V_per_m2": -3.39, "asymmetry": 0.33, "isotope": "69Ga", "quadrupole_coupling_size_MHz": 14.0, "highest_NQR_line_MHz": 7.14}, "Ga2": {"Vzz_1e21_V_per_m2": 2.73, "asymmetry": 0.78, "isotope": "69Ga", "quadrupole_coupling_size_MHz": 11.3, "highest_NQR_line_MHz": 6.18}, "Al": {"Vzz_1e21_V_per_m2": 0.92, "asymmetry": 0.86, "Vzz_axis": "at 86° to its shortest bond (to Ga)", "isotope": "27Al", "quadrupole_coupling_size_MHz": 3.26, "highest_NQR_line_MHz": 0.882}}}, "ground_state": {"method": "r²SCAN", "program": "dft", "energy_above_hull_meV_per_atom": 119, "magnetic_order": "none"}, "notes_on_the_results": {"notes": ["By Löwdin's projections, Al's p orbital along the axis of Vzz holds 0.62 electrons, and the two across it 0.69 each on average. These counts move charge from anions to cations, so they compare only between sites with like neighbours, and to about 0.03 electron. In our tests an imbalance of under 0.2 electron followed the gradient poorly.", "At Zn, Ga1 and Ga2, a coarser mesh of k-points may change the gradient by up to a quarter, or by 0.04 × 10²¹ V/m² where it is small.", "Where the asymmetry is near 1, Vzz's sign and axis say little."]}, "run_times": {"this_property": ["r²SCAN single point with electric field gradients, 2 runs (19 atoms): 9 s (7×7×7 k-mesh) and 37 s (9×9×9 k-mesh) on 16 vCPUs.", "r²SCAN single point (19 atoms, 7×7×7 k-mesh): 20 s on 16 vCPUs (Intel Xeon).", "Together these used 18 vCPU-minutes."]}}